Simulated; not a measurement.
{"formula": "YSc4S6", "space_group": "Cmcm", "property": "Bader charges", "method": {"name": "r²SCAN, with Bader's analysis of the density", "program": "our DFT code", "known_error": "In our tests on over 100 crystals, our DFT code's and VASP's mean charges of an element differed by 0.01 e in the median, and by about 0.3 e at most, in perchlorates, where our DFT code's match a calculation with all the electrons."}, "notes": ["Sites are numbered by element in the order of the structure's list, and are given only where an element's atoms differ by 0.05 e or more.", "A Bader charge is not an oxidation state: in a salt it's usually smaller, and in an alloy it also counts how the atoms share the space.", "Our own script averages the atoms' charges, and gives any maximum of the density on a bond between two like atoms of a non-metal or metalloid to those atoms.", "Electrons between the atoms, as in an electride, count as an atom's unless the density has a maximum there."], "structure": {"cell": {"a": 3.677, "b": 12.129, "c": 18.975}, "sites": [["Y", "4c", 0, 0.1524, 0.25], ["Sc", "8f", 0, 0.0937, 0.6248], ["Sc", "8f", 0, 0.3601, 0.5393], ["S", "4a", 0, 0, 0], ["S", "4c", 0, 0.8169, 0.25], ["S", "8f", 0, 0.2694, 0.0864], ["S", "8f", 0, 0.4537, 0.6624]], "relaxed_in": "r²SCAN", "starting_structure": "a calculated one from the Alexandria database"}, "values": {"mean_charges_e": {"Y": 2.01, "Sc": 1.7, "S": -1.47}, "charges_of_unlike_sites_e": {"Sc1": 1.73, "Sc2": 1.67, "S1": -1.6, "S2": -1.33, "S3": -1.53, "S4": -1.41}, "mean_basin_volumes_Å3": {"Y": 14.5, "Sc": 10.6, "S": 25.8}}, "ground_state": {"method": "r²SCAN", "program": "our DFT code", "energy_above_hull_meV_per_atom": 23, "magnetic_order": "none"}, "run_times": {"this_property": ["Our DFT code, r²SCAN single point with Bader charges (22 atoms, 216 k-points): 21 s on 16 vCPUs (AMD EPYC)."]}}